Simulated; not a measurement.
{"defect": "interstitial O", "place": "5.2 Å into the amorphous Al₂O₃ from interface 2, the N face, (000-1), of Al₀.₂₅Ga₀.₇₅N under Al₂O₃", "stack": "Al₂O₃ on Al₀.₂₅Ga₀.₇₅N(0001)", "series": ["interstitial O in a stack of Al₂O₃ on Al₀.₂₅Ga₀.₇₅N(0001), by its depth at interface 2, the N face, (000-1), of Al₀.₂₅Ga₀.₇₅N under Al₂O₃"], "model": "The clean cell has 285 atoms and is 11.5 × 11.5 Å in the plane. It repeats 13 Å of Al₀.₂₅Ga₀.₇₅N and 11 Å of amorphous Al₂O₃, with no vacuum. The cell is a periodic stack of 13 Å of Al₀.₂₅Ga₀.₇₅N(0001), at GaN's r²SCAN lattice in the plane, and 11 Å of amorphous Al₂O₃, of about 3.2 g/cm³. The alloy's Al atoms lie at random, while its band edges are those of an ordered crystal. The channel's two faces have 12 N–Al, 10 Ga–O, 4 Al–O, 3 N–H and 1 Ga–H bonds. The film has just enough oxygen to close every shell. The learned potentials NEP89 and PET-MAD melted the film and cooled it over about 110 ps, with restraints that kept the faces' chosen bonds, the layers and a small dipole, and hindered its crystallising. It was chosen from several such quenches for a clean gap and a weak field in the channel, in r²SCAN, as Al₂O₃ on GaN(0001), whose elements were then changed. r²SCAN made and undid 24 defects in it, to let it settle, and relaxed its atoms and its period. A real interface has many local structures, and this is only one model. The disorder of so small a cell leaves a built-in field of about 0.6 V/nm in the film, in HSE06, which shifts its levels with depth. The Al₂O₃ has partly ordered, following the crystal, with its O in five planes, so it is no true glass, though its band edges are taken as the glass's.", "method": "Plane-wave PAW DFT in our DFT code, with waves that fade out about a cutoff of 510 eV and end at 561, the one k-point (¼, ¼, ¼) and 0.01 eV of Gaussian smearing. The meta-GGA r²SCAN and the screened hybrid HSE06 each relaxed all the atoms, at a fixed lattice. The learned potential PET-MAD, which knows no charge, relaxed 76 starts near this site and proposed 29 forms. Rough neutral single points, and then the relaxed states' orbitals, suggested which charges could be stable with the Fermi level between about -0.6 and 4.9 eV on HSE06's scale below. No charge past ±4 was tried, nor past ±2 in a cell that differs from the clean one only by an O atom or an added H. r²SCAN relaxed the likeliest forms, and some that were built by rule, with the charge 0, −1 or −2. In each charge that it held, it also relaxed any new form among the lowest two that another learned potential found from those forms and 32 or more distortions. That search had two rounds, whose starts and forms are counted together, repeats included. The second had more and other distortions, and handed up to twice as many forms to r²SCAN. HSE06 relaxed the lowest of them and further starts, with the charge 0, −1 or −2. Each charge's lowest state was then solved again, in every functional, with a free spin and a search for lower electronic states. A charge counts only if it stays at the defect. Its periodic images are removed by this study's own solution of Komsa and Pasquarello's model, with a Gaussian charge and a fitted dipole between layers of calculated permittivity, lined up at the far atoms. As a check, HSE06 relaxed each state again in a cell of twice the area, without that search. A layer's band edges are calculated apart, in the same functional on a k-mesh, and lined up by the potential at its inner atoms. They are the bulk material's, and lack a thin layer's confinement, though a monolayer's are those of the lone sheet. A crystal's have r²SCAN's shift from spin–orbit coupling, which nothing else has, and a glass's lie in the tails of its bands. No energy has vibrations or temperature.", "known_errors": "Against 10 measured levels of dangling bonds at Si and SiC under SiO₂, HSE06 was 0.58 eV off on average (28% of the gap). That failed our check, as it did no better between like cases than predicting no change. On Si its +1/0 levels were on average 0.31 eV too low (28%), and its 0/−1 levels 0.13 eV too high (12%). On SiC those of a C adatom over a second-layer C, which may not be the measured centre, were 2.01 eV too high (62%). On the hollow site, which was tried afterwards, its +1/0 level was 0.43 eV too low (13%), and its 0/−1 level 0.92 eV too high (28%). Against 46 measured levels of main-group defects in bulk crystals, placed in the middle of such stacks' channels, HSE06 gave a value for 43, and was 0.13 eV off on average (7% of the gap). That missed our marks, but beat predicting no change between like cases. Against 24 measured levels of transition metals placed likewise, HSE06 was 0.18 eV off on average (13% of the gap). That passed our check. Against 9 measured levels in insulators, which are less surely assigned, HSE06 gave a value for 7, and was 0.54 eV off on average (8% of the insulator's calculated gap), mostly too low. That missed our marks, but beat predicting no change between like cases. Against 36 measured valence offsets at insulators, HSE06 was 0.73 eV off on average (36% of their size), mostly too low. That missed our marks, but beat predicting no change between like cases. HSE06's isotropic hyperfine couplings were a median of 22% from 9 measured ones. That missed our marks, but beat predicting no change between like cases. This stack's HSE06 barrier for holes from Al₀.₂₅Ga₀.₇₅N into amorphous Al₂O₃, at its (0001) face, is 0.77 eV (77%) under the median of 2 laboratories' measurements. This stack's HSE06 barrier for electrons from Al₀.₂₅Ga₀.₇₅N into amorphous Al₂O₃, at its (0001) face, is 0.64 eV (30%) under one laboratory's measurement. A 4×4 k-mesh moved r²SCAN's formation energies of seven defects by up to 0.03 eV (about 1%) in a stack on Si that is 12 Å wide, and a Si vacancy's by 0.18 eV (about 5%) in one of 11 Å. The search for forms had one round unless the method says two, and it can miss a lower one, above all in a glass. After one round, a harder search put some charge over 0.1 eV lower in r²SCAN in 18 of 70 random defects, by 0.55 eV on average (19% of those formation energies) and up to 1.3. After two, a third round did so in 8 of 50 others, by 0.47 eV on average (23% of those formation energies) and up to 1.0. A state with fewer than two unpaired electrons had our DFT code's light search for lower electronic states, and its standard one lowered none of 180 such states. In 139 defects, VASP's r²SCAN levels on the same structures differed by 0.02 eV on average (0.8% of the first layer's HSE06 gap).", "notes": ["In HSE06's charge −1 the added atom has displaced one of the stack's own, which leaves O263 as the interstitial. ", "In a cell of twice the area, charge −2 relaxed to other bonds, which is part of its change there.", "The defect may have further levels in its own layer's wider gap, since a charge whose orbital lies in the bands of Al₀.₂₅Ga₀.₇₅N can't be kept on it here.", "In charge −1 it lies 3.4 Å into the amorphous Al₂O₃ from interface 2, the N face, (000-1), of Al₀.₂₅Ga₀.₇₅N under Al₂O₃."], "conventions": "Edges, levels and orbitals count from each functional's own valence edge of Al₀.₂₅Ga₀.₇₅N, where that layer comes nearest to the defect. A formation energy has the Fermi level there, and exchanges atoms with O₂ molecules. Atoms keep their numbers in the clean stack. The near atoms' places count from the defect's centre, with z across the layers. Each is at its periodic image nearest that, so a bond may cross the cell's edge. An IAO charge is an atom's charge in our DFT code's intrinsic atomic orbitals. A distortion includes any shift of whole layers against each other, which so small a cell can exaggerate.", "band_edges_eV": {"HSE06": {"Al₀.₂₅Ga₀.₇₅N": {"valence": 0.0, "conduction": 3.71}, "amorphous Al₂O₃": {"valence": -0.62, "conduction": 4.82}}, "HISS": {"Al₀.₂₅Ga₀.₇₅N": {"valence": 0.0, "conduction": 4.6}, "amorphous Al₂O₃": {"valence": -0.86, "conduction": 5.65}}, "TASK": {"Al₀.₂₅Ga₀.₇₅N": {"valence": 0.0, "conduction": 3.67}, "amorphous Al₂O₃": {"valence": -0.43, "conduction": 5.69}}, "r²SCAN": {"Al₀.₂₅Ga₀.₇₅N": {"valence": 0.0, "conduction": 2.89}, "amorphous Al₂O₃": {"valence": -0.37, "conduction": 4.0}}, "G₀W₀ from HSE06, in the bulk crystal, on HSE06's scale, with no like correction to the defect's levels": {"known_error": "G₀W₀'s edges aren't shown to be better than the hybrids'. It has no vertex terms or vibrations, its gap of Si is 1.41 eV, or 26% over the 1.12 measured at room temperature, and a start from r²SCAN made seven crystals' gaps 6 to 15% narrower.", "Al₀.₂₅Ga₀.₇₅N": {"valence": -0.83, "conduction": 3.65}}}, "lowest held charges as the Fermi level rises through the gap of Al₀.₂₅Ga₀.₇₅N": {"HSE06": ["0", "−2"], "HISS": ["0", "−2"], "TASK": ["0", "−2"], "r²SCAN": ["0", "−2"]}, "charge_transition_levels": [{"charges": "0/−1", "eV": {"HSE06": 1.71, "HISS": 2.12, "TASK": 0.84, "r²SCAN": 0.86}, "against Al₀.₂₅Ga₀.₇₅N": {"in the gap": ["HSE06", "HISS", "TASK", "r²SCAN"]}, "in_HSE06": {"both_charges_can_be_the_lowest": false, "mass_weighted_distortion_angstrom_root_u": 3.1, "note": "The two charges differ in their bonds, so the distortion and any relaxation energy include that rebonding, which may have a barrier.", "from the edges of Al₀.₂₅Ga₀.₇₅N, eV": {"over_valence": 1.71, "under_conduction": 2.0}, "from the edges of amorphous Al₂O₃, eV": {"over_valence": 2.33, "under_conduction": 3.11}, "eV in a cell of twice the area": 1.73}}, {"charges": "0/−2", "eV": {"HSE06": 1.46, "HISS": 1.84, "TASK": 0.61, "r²SCAN": 0.76}, "against Al₀.₂₅Ga₀.₇₅N": {"in the gap": ["HSE06", "HISS", "TASK", "r²SCAN"]}, "in_HSE06": {"both_charges_can_be_the_lowest": true, "mass_weighted_distortion_angstrom_root_u": 6.9, "note": "The two charges differ in their bonds, so the distortion and any relaxation energy include that rebonding, which may have a barrier.", "from the edges of Al₀.₂₅Ga₀.₇₅N, eV": {"over_valence": 1.46, "under_conduction": 2.25}, "from the edges of amorphous Al₂O₃, eV": {"over_valence": 2.08, "under_conduction": 3.36}, "eV in a cell of twice the area": 1.48}}, {"charges": "−1/−2", "eV": {"HSE06": 1.21, "HISS": 1.55, "TASK": 0.39, "r²SCAN": 0.66}, "against Al₀.₂₅Ga₀.₇₅N": {"in the gap": ["HSE06", "HISS", "TASK", "r²SCAN"]}, "in_HSE06": {"both_charges_can_be_the_lowest": false, "mass_weighted_distortion_angstrom_root_u": 5.0, "note": "The two charges differ in their bonds, so the distortion and any relaxation energy include that rebonding, which may have a barrier.", "from the edges of Al₀.₂₅Ga₀.₇₅N, eV": {"over_valence": 1.21, "under_conduction": 2.5}, "from the edges of amorphous Al₂O₃, eV": {"over_valence": 1.83, "under_conduction": 3.61}, "at the fixed atoms of charge −1": {"vertical_level_eV": 3.82, "relaxation_energy_eV": 2.61}, "eV in a cell of twice the area": 1.24}}], "U = E(q+1) + E(q−1) − 2E(q), in eV, by q": {"−1": {"HSE06": -0.5, "HISS": -0.58, "TASK": -0.45, "r²SCAN": -0.2}}, "charge_states": [{"charge": "0", "formation_energy_eV": {"HSE06": 0.7, "HISS": 0.57, "r²SCAN": 0.62}, "in_HSE06": {"net_spin_moment_mu_B": 0, "atoms": [{"atom": "O286", "bonds_angstrom": {"O263": 1.459, "Al252": 1.843, "Al248": 2.035}, "bond_angles_degrees": [60.5, 111.5, 152.9], "iao_charge": -0.44}, {"atom": "Al252", "bonds_angstrom": {"O181": 1.797, "O227": 1.827, "O225": 1.827, "O286": 1.843, "O239": 1.887}, "iao_charge": 1.34, "iao_charge_in_the_clean_stack": 1.34}, {"atom": "O263", "bonds_angstrom": {"O286": 1.459, "Al248": 1.831, "Al192": 2.025, "Al173": 2.079}, "bond_angles_degrees": [75.5, 103.3, 103.5, 108.2, 122.2, 140.1], "iao_charge": -0.43, "iao_charge_in_the_clean_stack": -0.89}], "new_bonds_angstrom": {"Al173–O243": 2.2, "Al192–O263": 2.02, "Al248–O286": 2.04, "Al252–O286": 1.84, "O263–O286": 1.46}, "broken_bonds_angstrom": {"Al252–O263": 2.74}, "largest_move_of_a_host_atom_angstrom": {"within 5 Å": 0.9, "beyond": 0.16}, "included_correction_for_periodic_images_eV": 0.0, "near_atoms_angstrom": {"O286": [0.0, 0.0, 0.0], "O263": [0.09, 0.66, 1.3], "Al252": [-0.97, 1.01, -1.2], "Al248": [0.18, -1.13, 1.68], "O201": [2.38, 1.29, -0.22], "O193": [-1.55, -1.52, 1.7], "O239": [-1.49, 2.39, -0.03], "O227": [-2.66, 0.39, -0.89], "O225": [-1.07, -0.12, -2.63], "O281": [0.65, -2.67, 0.87], "Al173": [2.04, 1.31, 1.57], "O221": [2.1, -0.53, 1.94], "O212": [1.6, -0.23, -2.49], "Al192": [-1.03, 2.28, 1.76], "Al231": [3.04, -0.2, -1.13], "O277": [-2.41, 1.12, 1.92], "O181": [-0.55, 2.42, -2.23]}}, "change of HSE06's formation energy in a cell of twice the area, eV": 0.0, "higher_forms_without_the_electronic_search": {"HSE06": [{"eV_higher": 0.14, "net_spin_moment_mu_B": 0, "new_bonds_angstrom": {"O181–O286": 1.43, "Al213–O286": 2.03, "Al252–O286": 1.88}, "broken_bonds_angstrom": {"O181–Al252": 2.44}}], "r²SCAN": [{"eV_higher": 0.1, "net_spin_moment_mu_B": 0, "new_bonds_angstrom": {"O181–O286": 1.47, "Al213–O286": 2.03, "Al252–O286": 1.88}, "broken_bonds_angstrom": {"O181–Al252": 2.45}}, {"eV_higher": 0.54, "net_spin_moment_mu_B": 0, "new_bonds_angstrom": {"O212–Al228": 1.98, "O212–O286": 1.49, "Al213–O286": 1.85, "Al231–O286": 1.89}, "broken_bonds_angstrom": {"Al173–O263": 2.49, "O212–Al231": 2.73}}, {"eV_higher": 0.73, "net_spin_moment_mu_B": 0, "new_bonds_angstrom": {"O212–O286": 1.47, "Al228–O286": 2.22, "Al231–O286": 1.88}, "broken_bonds_angstrom": {"O212–Al231": 2.69}}, {"eV_higher": 0.76, "net_spin_moment_mu_B": 0, "new_bonds_angstrom": {"Al231–O286": 1.79, "O274–O286": 1.47}, "broken_bonds_angstrom": {"Al231–O274": 2.56}}]}}, {"charge": "−1", "formation_energy_eV": {"HSE06": 2.41, "HISS": 2.7, "r²SCAN": 1.47}, "in_HSE06": {"net_spin_moment_mu_B": 1, "atoms": [{"atom": "O286", "bonds_angstrom": {"Al252": 1.8, "Al248": 1.911}, "bond_angles_degrees": [142.5], "iao_charge": -0.6}, {"atom": "O263", "bonds_angstrom": {"Al248": 1.759, "Al192": 1.839, "Al173": 1.909}, "bond_angles_degrees": [106.9, 107.9, 144.3], "iao_charge": -0.76, "iao_charge_in_the_clean_stack": -0.89}, {"atom": "Al252", "bonds_angstrom": {"O286": 1.8, "O181": 1.826, "O227": 1.842, "O225": 1.857, "O239": 1.927}, "iao_charge": 1.33, "iao_charge_in_the_clean_stack": 1.34}], "new_bonds_angstrom": {"Al173–O243": 2.23, "Al192–O263": 1.84, "Al248–O286": 1.91, "Al252–O286": 1.8}, "broken_bonds_angstrom": {"Al252–O263": 3.1}, "largest_move_of_a_host_atom_angstrom": {"within 5 Å": 1.35, "beyond": 0.17}, "hirshfeld_spins": {"O286": 0.6, "O263": 0.31}, "hyperfine_couplings_MHz": [{"atom": "O286", "isotope": "O-17", "isotropic": -56.3, "principal_values": [-265.6, 48.1, 48.6]}, {"atom": "O263", "isotope": "O-17", "isotropic": -61.3, "principal_values": [-177.0, -3.6, -3.3]}, {"atom": "Al248", "isotope": "Al-27", "isotropic": -32.8, "principal_values": [-34.3, -32.4, -31.7]}, {"atom": "Al252", "isotope": "Al-27", "isotropic": -25.0, "principal_values": [-26.6, -25.2, -23.2]}], "localised_orbitals": [{"eV": 3.14, "spin": "down", "filling": 0.0, "share_on_the_near_atoms": 0.94, "largest_shares": {"O286": 0.56, "O263": 0.3}}], "included_correction_for_periodic_images_eV": 0.12, "near_atoms_angstrom": {"O286": [0.06, -0.23, -0.17], "Al252": [-0.9, 0.91, -1.17], "Al248": [0.15, -1.03, 1.57], "O263": [0.12, 0.72, 1.75], "O201": [2.35, 1.31, -0.22], "O193": [-1.57, -1.5, 1.7], "O239": [-1.47, 2.34, 0.0], "O227": [-2.64, 0.35, -0.88], "Al173": [1.93, 1.32, 1.58], "O281": [0.64, -2.66, 0.88], "O225": [-1.09, -0.12, -2.7], "O221": [2.18, -0.5, 1.96], "O212": [1.6, -0.24, -2.52], "Al192": [-0.97, 2.2, 1.81], "Al231": [3.01, -0.19, -1.11], "O181": [-0.51, 2.37, -2.2], "O277": [-2.45, 1.14, 1.96]}}, "change of HSE06's formation energy in a cell of twice the area, eV": 0.02, "higher_forms_without_the_electronic_search": {"r²SCAN": [{"eV_higher": 0.24, "net_spin_moment_mu_B": 1, "new_bonds_angstrom": {"Al178–O286": 1.99, "Al192–O263": 1.87, "Al252–O286": 1.88}, "broken_bonds_angstrom": {"Al252–O263": 2.78}}]}}, {"charge": "−2", "formation_energy_eV": {"HSE06": 3.62, "HISS": 4.24, "r²SCAN": 2.13}, "in_HSE06": {"net_spin_moment_mu_B": 0, "atoms": [{"atom": "O286", "bonds_angstrom": {"Al252": 1.843, "Al178": 1.879, "Al248": 1.95}, "bond_angles_degrees": [93.1, 123.0, 138.6], "iao_charge": -0.89}, {"atom": "O221", "bonds_angstrom": {"Al194": 1.752, "Al173": 1.845, "Al188": 1.97}, "bond_angles_degrees": [102.5, 104.8, 149.8], "iao_charge": -0.89, "iao_charge_in_the_clean_stack": -0.86}, {"atom": "Al248", "bonds_angstrom": {"O263": 1.725, "O193": 1.778, "O281": 1.81, "O286": 1.95, "O254": 2.056}, "iao_charge": 1.29, "iao_charge_in_the_clean_stack": 1.31}, {"atom": "Al252", "bonds_angstrom": {"O286": 1.843, "O227": 1.848, "O225": 1.861, "O181": 1.896, "O239": 2.036}, "iao_charge": 1.34, "iao_charge_in_the_clean_stack": 1.34}, {"atom": "O263", "bonds_angstrom": {"Al248": 1.725, "Al192": 1.795, "Al173": 1.856}, "bond_angles_degrees": [109.0, 110.7, 139.5], "iao_charge": -0.93, "iao_charge_in_the_clean_stack": -0.89}], "new_bonds_angstrom": {"Al173–O243": 2.25, "Al178–O286": 1.88, "Al192–O263": 1.79, "Al248–O286": 1.95, "Al252–O286": 1.84}, "broken_bonds_angstrom": {"O221–Al248": 2.31, "Al252–O263": 3.1}, "largest_move_of_a_host_atom_angstrom": {"within 5 Å": 1.35, "beyond": 0.21}, "localised_orbitals": [{"eV": -0.09, "spin": "both", "filling": 1.0, "share_on_the_near_atoms": 0.56, "largest_shares": {"O286": 0.31, "O263": 0.06}}], "included_correction_for_periodic_images_eV": 0.46, "near_atoms_angstrom": {"O286": [-0.12, -0.8, -0.38], "Al252": [-0.85, 0.69, -1.18], "Al248": [0.08, -0.99, 1.55], "O263": [0.16, 0.72, 1.75], "O201": [2.27, 1.31, -0.24], "O239": [-1.44, 2.24, 0.01], "Al178": [-0.05, -2.66, -0.68], "O227": [-2.63, 0.3, -0.9], "Al173": [1.91, 1.32, 1.59], "O193": [-1.6, -1.52, 1.81], "O281": [0.71, -2.61, 1.03], "Al192": [-0.94, 2.14, 1.83], "O212": [1.56, -0.21, -2.54], "O225": [-1.16, -0.11, -2.83], "O221": [2.27, -0.45, 1.99], "O181": [-0.47, 2.26, -2.17], "Al231": [2.97, -0.18, -1.12], "O277": [-2.46, 1.11, 1.97], "O254": [0.3, -1.38, 3.55], "Al194": [3.15, -1.93, 1.66], "Al188": [1.88, -0.62, 3.92]}}, "change of HSE06's formation energy in a cell of twice the area, eV": 0.05, "higher_forms_without_the_electronic_search": {"r²SCAN": [{"eV_higher": 0.09, "net_spin_moment_mu_B": 0, "new_bonds_angstrom": {"Al178–O286": 1.76, "O181–Al213": 1.8, "Al192–O263": 1.86, "Al194–O281": 1.94, "Al248–O286": 1.94, "Al252–O286": 1.8}, "broken_bonds_angstrom": {"O155–Al213": 2.89, "Al178–O281": 2.5, "O181–Al252": 2.9}}, {"eV_higher": 0.14, "net_spin_moment_mu_B": 0, "new_bonds_angstrom": {"O172–Al223": 2.2, "Al173–O243": 2.1, "Al192–O263": 1.79, "Al231–O286": 1.8, "Al248–O286": 1.97, "Al252–O286": 1.85}, "broken_bonds_angstrom": {"O171–Al231": 3.37, "Al231–O284": 2.94, "Al252–O263": 3.23}}, {"eV_higher": 0.74, "net_spin_moment_mu_B": 0, "new_bonds_angstrom": {"Al178–O286": 1.86, "Al214–O238": 2.14, "Al218–O286": 2.21, "Al230–O286": 1.95, "Al231–O286": 1.85}, "broken_bonds_angstrom": {"Al231–O284": 3.24}}, {"eV_higher": 1.43, "net_spin_moment_mu_B": 0, "new_bonds_angstrom": {"O180–Al199": 2.13, "Al204–O267": 2.23, "O212–Al228": 1.96, "Al213–O286": 1.79, "Al252–O286": 1.83, "Al283–O286": 1.98}, "broken_bonds_angstrom": {"Al196–O234": 2.83}}]}}], "to_add_to_HSE06's_formation_energies_eV": {"with O from amorphous Al₂O₃ that is in equilibrium with the element Al": 5.0}, "agreement_of_the_functionals": {"formation_energies_of_one_sign": "3 of 3"}, "run_times": ["r²SCAN relaxation in our DFT code (285 atoms): 55 s on 16 vCPUs (AMD EPYC).", "search of the defect's forms with the learned potential PET-MAD, 2 runs (286 atoms): 357 to 617 s each on 16 vCPUs (AMD EPYC, Intel Xeon).", "r²SCAN single point with a search for lower states in our DFT code (285 atoms): 111 s on 16 vCPUs (AMD EPYC).", "r²SCAN rough single points on the proposed forms in our DFT code, 8 runs (286 atoms): 105 to 322 s each on 16 vCPUs (AMD EPYC 9755, Intel Xeon 6975P-C, Intel Xeon Platinum 8488C).", "r²SCAN relaxation in our DFT code, 21 runs (285 to 286 atoms): 11 to 36 s each on one H100.", "relaxations with a learned potential, and not DFT, 6 runs (286 atoms): 11 to 20 s each on one shared H100.", "r²SCAN single point with a search for lower states in our DFT code, 3 runs (286 atoms): 12 to 25 s each on one H100.", "HSE06 relaxation in our DFT code (285 atoms): 322 s on 16 vCPUs (AMD EPYC).", "HSE06 single point with a search for lower states in our DFT code (285 atoms): 36 s on one H200.", "HSE06 relaxation in our DFT code, 7 runs (286 to 571 atoms): 17 to 77 s each on one H100.", "HSE06 single point with a search for lower states in our DFT code, 4 runs (286 atoms): 38 to 44 s each on one H100.", "HISS single point with a search for lower states in our DFT code, 3 runs (286 atoms): 51 to 71 s each on one H100.", "HISS single point with a search for lower states in our DFT code (285 atoms): 59 s on one H200.", "TASK single point with a search for lower states in our DFT code, 3 runs (286 atoms): 15 to 23 s each on one H100.", "TASK single point with a search for lower states in our DFT code (285 atoms): 141 s on 16 vCPUs (AMD EPYC).", "HSE06 relaxation in our DFT code (570 atoms): 31 s on one H200."]}